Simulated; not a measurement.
{"series": "The ions of Mo(EtCp)₂₋ₙHₙ, in the gas", "what_changes": "the number of EtCp ligands that H replaces, n", "about": "These values are gathered from the members' own records, and the series may have further members that aren't given here. A pair of members is compared in the methods that have both. The methods disagree on it if two put it in opposite orders, each by more than any stated margin, and it's otherwise too close to tell if one is within that margin. Signs are counted likewise. A percentage is null where the mean size is within the margin. Agreement between methods doesn't show that they're right.", "quantities": [{"quantity": "the vertical ionisation energy, in eV", "methods_and_checks": ["Single points in PySCF, in a triple-zeta basis with diffuse functions (quadruple zeta for CCSD(T)), on ωB97X-D3(BJ) structures, with a shared spin–orbit shift and, unless the value is vertical, zero-point energy. A member may never have been made. The check that follows covers only the members that are marked as within it. On 24 measured vertical ionisation energies of transition metals' compounds (d⁰ and d¹⁰ halides and oxides, metallocenes and two carbonyls), ωB97M-V is off by a mean of 0.22 eV (2.3%), which passes the limit of 5% that was set beforehand, as do its trends."], "members": [{"member": "Mo(EtCp)2", "note": "It's within the check.", "ωB97M-V": 5.77, "PBE0-D3(BJ)": 5.69, "r²SCAN-D4": 5.75, "B2GP-PLYP-D3(BJ)": 5.82}, {"member": "MoH2", "ωB97M-V": 8.18, "PBE0-D3(BJ)": 8.33, "r²SCAN-D4": 8.42, "B2GP-PLYP-D3(BJ)": 8.24, "CCSD(T)": 8.27}], "agreement": {"margin": 0.05, "all methods": {"on_each_member's_sign": {"agree": 2, "disagree": 0}, "on_each_pair's_order": {"agree": 1, "disagree": 0}}, "PBE0-D3(BJ) against ωB97M-V": {"on_each_member's_sign": {"agree": 2, "disagree": 0}, "on_each_pair's_order": {"agree": 1, "disagree": 0}, "mean_difference": 0.035, "mean_absolute_difference_as_percent_of_the_mean_size": 1.6, "mean_absolute_difference_in_changes_between_members_as_percent_of_their_mean_size": 9.5}, "r²SCAN-D4 against ωB97M-V": {"on_each_member's_sign": {"agree": 2, "disagree": 0}, "on_each_pair's_order": {"agree": 1, "disagree": 0}, "mean_difference": 0.11, "mean_absolute_difference_as_percent_of_the_mean_size": 1.9, "mean_absolute_difference_in_changes_between_members_as_percent_of_their_mean_size": 10.8}, "B2GP-PLYP-D3(BJ) against ωB97M-V": {"on_each_member's_sign": {"agree": 2, "disagree": 0}, "on_each_pair's_order": {"agree": 1, "disagree": 0}, "mean_difference": 0.055, "mean_absolute_difference_as_percent_of_the_mean_size": 0.8, "mean_absolute_difference_in_changes_between_members_as_percent_of_their_mean_size": 0.4}}}, {"quantity": "the adiabatic ionisation energy, in eV", "methods_and_checks": ["Single points in PySCF, in a triple-zeta basis with diffuse functions (quadruple zeta for CCSD(T)), on ωB97X-D3(BJ) structures, with a shared spin–orbit shift and, unless the value is vertical, zero-point energy. A member may never have been made. Each ion has the lowest form that any start reached. Other isomers weren't searched for, and may lie lower. The check that follows covers only the members that are marked as within it. On 23 measured adiabatic ionisation energies of transition metals' compounds (small oxides, carbonyls, Cp compounds and three monofluorides), ωB97M-V is off by a mean of 0.22 eV (2.9%), which passes the limit of 5% that was set beforehand, as do its trends."], "members": [{"member": "Mo(EtCp)2", "note": "It's within the check.", "ωB97M-V": 5.65, "PBE0-D3(BJ)": 5.59, "r²SCAN-D4": 5.63, "B2GP-PLYP-D3(BJ)": 5.7}, {"member": "MoH2", "note": "MoH2⁺ has 1 new H–H contact at a bonding distance (0.77 Å). So this value isn't comparable with an intact ion's.", "ωB97M-V": 7.0, "PBE0-D3(BJ)": 7.12, "r²SCAN-D4": 7.32, "B2GP-PLYP-D3(BJ)": 6.96, "CCSD(T)": 7.01}], "agreement": {"margin": 0.05, "all methods": {"on_each_member's_sign": {"agree": 2, "disagree": 0}, "on_each_pair's_order": {"agree": 1, "disagree": 0}}, "PBE0-D3(BJ) against ωB97M-V": {"on_each_member's_sign": {"agree": 2, "disagree": 0}, "on_each_pair's_order": {"agree": 1, "disagree": 0}, "mean_difference": 0.03, "mean_absolute_difference_as_percent_of_the_mean_size": 1.4, "mean_absolute_difference_in_changes_between_members_as_percent_of_their_mean_size": 13.3}, "r²SCAN-D4 against ωB97M-V": {"on_each_member's_sign": {"agree": 2, "disagree": 0}, "on_each_pair's_order": {"agree": 1, "disagree": 0}, "mean_difference": 0.15, "mean_absolute_difference_as_percent_of_the_mean_size": 2.7, "mean_absolute_difference_in_changes_between_members_as_percent_of_their_mean_size": 25.2}, "B2GP-PLYP-D3(BJ) against ωB97M-V": {"on_each_member's_sign": {"agree": 2, "disagree": 0}, "on_each_pair's_order": {"agree": 1, "disagree": 0}, "mean_difference": 0.005, "mean_absolute_difference_as_percent_of_the_mean_size": 0.7, "mean_absolute_difference_in_changes_between_members_as_percent_of_their_mean_size": 6.7}}}, {"quantity": "the adiabatic electron affinity, in eV", "methods_and_checks": ["Single points in PySCF, in a triple-zeta basis with diffuse functions (quadruple zeta for CCSD(T)), on ωB97X-D3(BJ) structures, with a shared spin–orbit shift and, unless the value is vertical, zero-point energy. A member may never have been made. Each ion has the lowest form that any start reached. Other isomers weren't searched for, and may lie lower. The check that follows covers only the members that are marked as within it. On 36 measured adiabatic electron affinities of transition metals' compounds (mostly oxides and carbonyls, with only two halides), ωB97M-V is off by a mean of 0.20 eV (9.8%), which passes the limit of 12% that was set beforehand, as do its trends."], "members": [{"member": "Mo(EtCp)2", "note": "It's within the check.", "ωB97M-V": 0.47, "PBE0-D3(BJ)": 0.5, "r²SCAN-D4": 0.53, "B2GP-PLYP-D3(BJ)": 0.79}, {"member": "MoH2", "ωB97M-V": 1.02, "PBE0-D3(BJ)": 0.99, "r²SCAN-D4": 0.97, "B2GP-PLYP-D3(BJ)": 0.93, "CCSD(T)": 1.07}], "agreement": {"margin": 0.05, "all methods": {"on_each_member's_sign": {"agree": 2, "disagree": 0}, "on_each_pair's_order": {"agree": 1, "disagree": 0}}, "PBE0-D3(BJ) against ωB97M-V": {"on_each_member's_sign": {"agree": 2, "disagree": 0}, "on_each_pair's_order": {"agree": 1, "disagree": 0}, "mean_difference": 0.0, "mean_absolute_difference_as_percent_of_the_mean_size": 4.0, "mean_absolute_difference_in_changes_between_members_as_percent_of_their_mean_size": 10.9}, "r²SCAN-D4 against ωB97M-V": {"on_each_member's_sign": {"agree": 2, "disagree": 0}, "on_each_pair's_order": {"agree": 1, "disagree": 0}, "mean_difference": 0.005, "mean_absolute_difference_as_percent_of_the_mean_size": 7.4, "mean_absolute_difference_in_changes_between_members_as_percent_of_their_mean_size": 20.0}, "B2GP-PLYP-D3(BJ) against ωB97M-V": {"on_each_member's_sign": {"agree": 2, "disagree": 0}, "on_each_pair's_order": {"agree": 1, "disagree": 0}, "mean_difference": 0.115, "mean_absolute_difference_as_percent_of_the_mean_size": 27.5, "mean_absolute_difference_in_changes_between_members_as_percent_of_their_mean_size": 74.5}}}, {"quantity": "the peak of the total cross section for ionisation by electrons, in Å²", "methods_and_checks": ["The binary-encounter-Bethe (BEB) model, on PySCF's Hartree–Fock orbitals with its threshold moved to DFT's ionisation energy, or on G₀W₀'s levels from ωB97X-D3(BJ). Both have core potentials beyond Ne. On 1 measured peak cross section of a transition metal's compound, BEB on Hartree–Fock's levels is off by 0.30 Å² (2.0%), but that is too few to judge."], "members": [{"member": "Mo(EtCp)2", "BEB on Hartree–Fock's levels": 37.8, "BEB on G₀W₀'s levels": 44.4}, {"member": "MoH2", "BEB on Hartree–Fock's levels": 6.77, "BEB on G₀W₀'s levels": 7.75}], "agreement": {"BEB on G₀W₀'s levels against BEB on Hartree–Fock's levels": {"on_each_member's_sign": {"agree": 2, "disagree": 0}, "on_each_pair's_order": {"agree": 1, "disagree": 0}, "mean_difference": 3.79, "mean_absolute_difference_as_percent_of_the_mean_size": 17.0, "mean_absolute_difference_in_changes_between_members_as_percent_of_their_mean_size": 18.1}}}, {"quantity": "the mean static electronic polarisability, in Å³", "methods_and_checks": ["ωB97M-V without its VV10 term, in PySCF, with all electrons in x2c-TZVPPall and diffuse functions. The polarisability is the electronic part alone, from the dipole in small static fields. The check that follows covers only the members that are marked as within it. On 16 measured polarisabilities (of hydrides, halides, three metallocenes and OsO4), ωB97M-V is off by a mean of 0.31 Å³ (3.6%), which passes the limit of 6% that was set beforehand, as do its trends."], "members": [{"member": "Mo(EtCp)2", "ωB97M-V": 27.6}, {"member": "MoH2", "ωB97M-V": 8.4}]}]}